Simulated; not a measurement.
{"formula": "Ni6RhGe", "space_group": "C2/m", "property": "relaxed structure and formation energy", "method": {"name": "r²SCAN", "program": "dft", "known_error": "On magnetic metals in our tests, it missed measured formation enthalpies by 0.08 eV per atom and volumes by 2% on average. Its competing phases and elements may have used any of our builds. Put on one zero, their energies agreed within 0.13 meV per atom in nine of ten, but about one magnetic run in fifty ended in another state."}, "notes": ["A learned potential took the relaxation's first steps, and DFT finished it. No distortion of lower symmetry was looked for, except any that an order of spins or orbitals brings, so the crystal may be unstable against one.", "The hull is built from a list of measured and predicted phases of these elements, in the same method. Most of those were relaxed by a learned potential and then loosely by DFT, which in a few left the potential's cell as it was.", "In our tests the cohesive energies of 22 transition metals missed by 0.4 eV per atom on average, and a compound carries its elements' errors in proportion.", "The states at the Fermi level are averaged over about 0.1 eV.", "A label such as Ni1 counts that element's sites, in the structure's order.", "The formation energy is relative to ferromagnetic fcc Ni, fcc Rh and diamond Ge.", "Our list of phases has no other structure of this formula, so none was compared.", "The calculation leaves out spin–orbit coupling, which is strong on Rh, and can change or remove the moments, and with them the order and any gap.", "r²SCAN can give a metal moments that are too large, or that the real one lacks, and can choose the wrong order."], "values": {"formation_energy_eV_per_atom": -0.078, "energy_above_hull_meV_per_atom": 81, "cohesive_energy_eV_per_atom": 4.73, "band_gap_eV": 0.0, "states_at_fermi_level_per_eV_per_atom": 1.05, "unenhanced_sommerfeld_coefficient_mJ_per_K2_per_mol_of_atoms": 2.48, "density_g_per_cm3": 9.72, "volume_Å3_per_atom": 11.27, "magnetic_order": "ferromagnetic", "kind_of_order_is_decided_in_this_method": true, "net_moment_μB_per_formula_unit": 3.68, "dimensions_of_bonding": 3, "is_polar": false, "nearest_neighbours_Å": {"Ni–Ge": 2.48, "Ni–Ni": 2.48, "Ni–Rh": 2.52}, "neighbours": {"Ni1": "1 Ge at 2.48 Å, 8 Ni (4 at 2.51, 3 at 2.54 and 1 at 2.55 Å) and 3 Rh (1 at 2.52 and 2 at 2.54 Å) [cuboctahedron]", "Ni2": "8 Ni at 2.48 to 2.53 Å, 3 Ge (1 at 2.50 and 2 at 2.53 Å) and 1 Rh at 2.52 Å [cuboctahedron]", "Ni3": "2 Ge at 2.49 Å, 8 Ni at 2.50 to 2.55 Å and 2 Rh at 2.53 Å [cuboctahedron]", "Rh": "12 Ni (4 at 2.52, 4 at 2.53 and 4 at 2.54 Å) [cuboctahedron]", "Ge": "12 Ni at 2.48 to 2.53 Å [cuboctahedron]"}, "shortest_distances_of_other_pairs_Å": {"Rh–Ge": 3.53, "Rh–Rh": 3.57, "Ge–Ge": 3.57}, "lowest_mixture_of_other_formulas": [{"formula": "Ni", "share_of_atoms": 0.625}, {"formula": "NiRhGe", "space_group": "Pnma", "share_of_atoms": 0.375, "formation_energy_eV_per_atom": -0.426, "structure_is_from": "OQMD"}], "energy_above_that_mixture_meV_per_atom": 81}, "structure": {"cell": {"a": 7.983, "b": 3.569, "c": 7.059, "beta": 116.29}, "sites": [["Ni", "4i", 0.2477, 0, 0.8707], ["Ni", "4i", 0.2491, 0, 0.3771], ["Ni", "4i", 0.498, 0, 0.2522], ["Rh", "2a", 0, 0, 0], ["Ge", "2c", 0, 0, 0.5]], "relaxed_in": "r²SCAN", "before_relaxation": {"source": "a calculated one from the Alexandria database", "space_group": "C2/m", "cell": {"a": 8.042, "b": 3.615, "c": 7.135, "beta": 116.42}, "sites": [["Ni", "4i", 0.2484, 0, 0.871], ["Ni", "4i", 0.2492, 0, 0.3769], ["Ni", "4i", 0.498, 0, 0.2529], ["Rh", "2a", 0, 0, 0], ["Ge", "2c", 0, 0, 0.5]]}}, "run_times": {"relaxation_and_ground_state": ["The learned potential PET-OMat, first guess at the structure, which DFT may not use (8 atoms): 12 s on 4 vCPUs (AMD EPYC).", "r²SCAN single point, 2 runs (8 atoms): 14 s (120 k-points, spin-polarised) and 15 s (480 k-points, light settings) on 4 vCPUs (AMD EPYC).", "r²SCAN single point, 39 runs (spin-polarised): from 10 s (8 atoms, 540 k-points, light settings) to 67 s (16 atoms, 288 k-points, light settings) on 16 vCPUs (AMD EPYC), summing to 15 min.", "r²SCAN relaxation, 2 runs (spin-polarised): 18 s (8 atoms, 480 k-points, 4 steps) and 27 s (16 atoms, 225 k-points, 6 steps) on 16 vCPUs (AMD EPYC).", "r²SCAN single point with band energies, 2 runs (8 atoms, 1,176 k-points, bands at 318 k-points, spin-polarised): 25 to 36 s each on 16 vCPUs (AMD EPYC).", "Together these used 4.6 vCPU-hours."]}}